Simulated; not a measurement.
{"formula": "La2RuIrB2N2", "space_group": "P-4m2", "property": "Bader charges", "method": {"name": "r²SCAN, with Bader's analysis of the density", "program": "our DFT code", "known_error": "In our tests on over 100 crystals, our DFT code's and VASP's mean charges of an element differed by 0.01 e in the median, and by about 0.3 e at most, in perchlorates, where our DFT code's match a calculation with all the electrons."}, "notes": ["A Bader charge is not an oxidation state: in a salt it's usually smaller, and in an alloy it also counts how the atoms share the space.", "Our own script averages the atoms' charges, and gives any maximum of the density on a bond between two like atoms of a non-metal or metalloid to those atoms.", "Electrons between the atoms, as in an electride, count as an atom's unless the density has a maximum there.", "The values leave out spin–orbit coupling."], "structure": {"cell": {"a": 3.833, "c": 7.688}, "sites": [["La", "2g", 0, 0.5, 0.3288], ["Ru", "1a", 0, 0, 0], ["Ir", "1b", 0.5, 0.5, 0], ["B", "2g", 0, 0.5, 0.8493], ["N", "2g", 0, 0.5, 0.6564]], "relaxed_in": "r²SCAN", "starting_structure": "a calculated one from the Open Quantum Materials Database"}, "values": {"mean_charges_e": {"La": 1.78, "Ru": -0.26, "Ir": -0.79, "B": 0.74, "N": -2.0}, "mean_basin_volumes_Å3": {"La": 19.0, "Ru": 15.7, "Ir": 18.2, "B": 5.5, "N": 15.1}}, "ground_state": {"method": "r²SCAN", "program": "our DFT code", "energy_above_hull_meV_per_atom": 8, "magnetic_order": "none"}, "run_times": {"this_property": ["Our DFT code, r²SCAN single point with Bader charges (8 atoms, 810 k-points): 35 s on 4 vCPUs (AMD EPYC)."]}}